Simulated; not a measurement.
{"formula": "Ce2SeS2", "space_group": "Immm", "property": "band gap", "method": {"name": "HSE06, without phonons or spin–orbit coupling", "program": "dft", "known_error": "We have no test on such magnets, and in our tests on 44 magnetic insulators of 3d metals HSE06 missed the measured gap by 0.7 eV on average."}, "notes": ["Whether the gap is direct is judged in the zone of the magnetic cell, which is twice as large as the crystal's primitive cell and folds its bands.", "The remaining notes are on the crystal's structure and ground state.", "r²SCAN leaves the 4f electron of trivalent Ce at the Fermi level, which can make an insulator a metal. A partly filled 4f shell has several states in r²SCAN, and a calculation can end in one that is up to 0.1 eV per atom above the lowest.", "r²SCAN+rVV10 can choose the wrong magnetic order, or give one to a crystal that really has none."], "caution": "The crystal's structure or ground state is in some doubt; see the notes after the results.", "structure": {"cell": {"a": 4.259, "b": 5.523, "c": 13.491}, "sites": [["Ce", "4i", 0, 0, 0.1572], ["Se", "2b", 0, 0.5, 0.5], ["S", "4j", 0.5, 0, 0.2961]], "relaxed_in": "r²SCAN+rVV10", "starting_structure": "a calculated one from the Alexandria database"}, "values": {"band_gap_eV": 2.85, "gap_type": "direct", "least_direct_gap_eV": 2.85}, "ground_state": {"method": "r²SCAN+rVV10", "program": "dft", "energy_above_hull_meV_per_atom": 84, "band_gap_eV": 0.59, "magnetic_order": "antiferromagnetic", "kind_of_order_is_decided_in_this_method": false}, "notes_on_the_results": {"notes": ["The remaining notes are on the crystal's structure and ground state.", "The magnetic order is undecided, since the lowest states are too close to rank with confidence."]}, "run_times": {"this_property": ["HSE06 single point with band energies (10 atoms, 30 k-points, bands at 4 k-points, spin-polarised): 15 min on 16 vCPUs (Intel Xeon)."]}}